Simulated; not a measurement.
{"formula": "Ni5Pt", "space_group": "Cmmm", "property": "phonon-limited electrical resistivity", "method": {"name": "Harmonic phonons and their coupling to each spin's electrons by linear response in PBEsol, without spin–orbit coupling, and then the Boltzmann equation with the spins held in the ground state's order, whose result our own script scales to the converged plasma energies", "program": "dft", "known_error": "It leaves out magnons and disorder of the spins, and in our tests it gave 0.24 to 0.79 times the measured resistivities of seven magnets that are ordered at 300 K, and Fe's current a polarisation of 21%, against 77% measured in a film (arXiv:2412.20531)."}, "notes": ["Ni and Pt are ordered here on sites with like surroundings, over which a real sample may mix them at random. The resistivity is the ordered model's. Scattering by disorder is left out, and can far outweigh the phonons', so the disordered alloy's may be many times higher.", "The mesh of phonons stands for a supercell 13 Å wide.", "The resistivity that is given without an axis is the inverse of the conductivity's mean over directions, any mean free path is a mean too, and each plasma energy a root mean square.", "The current is shared between the spins by Ziman's formula, as if only phonons scattered, and no collision flipped a spin.", "Magnons and disorder of the spins are left out. They add to the resistivity and mix the two spins' currents, the more so the nearer the ordering temperature is, which isn't calculated here. Spin–orbit coupling, which mixes the spins, is left out too, and may matter with Pt.", "A magnet's phonons are interpolated plainly, with no correction from the mesh for the Fermi surface, which can put λ a fifth or more off.", "These numbers are for spins that are held in order, which can itself make directions differ. If the real crystal orders only below 300 K, or not at all, then at 300 K its current isn't polarised, and any disordered moments may scatter more than the phonons do.", "It's in PBEsol since we don't run r²SCAN's linear response on magnets.", "The remaining notes are on the crystal's structure and ground state.", "r²SCAN can give a metal moments that are too large, or that the real one lacks, and can choose the wrong order."], "caution": "Some of these results are doubtful; see the notes after them.", "values": {"resistivity_300K_microohm_cm": 3.4, "resistivity_by_axis_300K_microohm_cm": {"a": 2.7, "b": 3.6, "c": 4.0}, "current_weighted_mean_free_path_300K_nm": 46, "currents_spin_polarisation_towards_the_majority_percent": 72, "largest_size_of_that_polarisation_along_any_direction_percent": 76, "carriers_by_spin": {"majority": {"plasma_energy_eV": 4.3, "states_at_fermi_level_per_eV_per_atom": 0.18, "electron_phonon_coupling_lambda": 0.076, "transport_electron_phonon_coupling": 0.07}, "minority": {"plasma_energy_eV": 4.1, "states_at_fermi_level_per_eV_per_atom": 1.45, "electron_phonon_coupling_lambda": 0.36, "transport_electron_phonon_coupling": 0.39}}}, "structure": {"cell": {"a": 3.586, "b": 10.672, "c": 3.585}, "sites": [["Ni", "2a", 0, 0, 0], ["Ni", "4i", 0, 0.3287, 0], ["Ni", "4j", 0, 0.1712, 0.5], ["Pt", "2c", 0.5, 0, 0.5]], "relaxed_in": "r²SCAN", "starting_structure": "a calculated one from the Alexandria database"}, "ground_state": {"method": "r²SCAN", "program": "dft", "energy_above_hull_meV_per_atom": 8, "magnetic_order": "ferromagnetic"}, "notes_on_the_results": {"notes": ["The values aren't for the structure given, but for the one to which it relaxes again in PBEsol, where its volume is 1.6% smaller. The moments within its atoms' spheres are 19% below the ground state's, and its net moment is 3.54 μB per formula unit, against the ground state's 4.25.", "Any mean free path isn't scaled to the converged plasma energies, and its convergence wasn't checked. With an eighth of the points on the mesh for the Fermi surface, the resistivity differs by up to 4%. For any spin that carries much of the current, the full mesh's density of states is within 3% of the converged one. The phonons' own mesh wasn't refined. At q = (0.5, 0.5, 0) and q = (0.5, 0.5, 0.5) in the reciprocal axes of the cell that is given, where a distortion would double the primitive cell, the phonons are merely interpolated, so an instability there could be missed."]}, "run_times": {"this_property": ["PBEsol single point, 2 runs (6 atoms, spin-polarised): 7 s (160 k-points) and 18 s (1,344 k-points) on 4 vCPUs (Intel Xeon).", "PBEsol relaxation (6 atoms, 576 k-points, spin-polarised, 6 steps): 13 s on 16 vCPUs (Intel Xeon).", "PBEsol DFPT electron–phonon coupling with its ground state and Boltzmann resistivity (6 atoms, 648 k-points, 24-point q-mesh, 12,288-point fine k- and q-mesh, spin-polarised): 80 min on 60 vCPUs (Intel Xeon).", "Together these used 80 vCPU-hours."]}}